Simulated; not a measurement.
{"formula": "C18H28N2Si2", "space_group": "P-1", "property": "band gap", "method": {"name": "HSE06, without phonons or spin–orbit coupling, but for the values that name the coupling", "program": "dft", "known_error": ""}, "notes": ["Coordinates of k are in the reciprocal axes of the conventional cell."], "values": {"band_gap_eV": 3.85, "gap_type": "indirect, but nearly direct", "valence_top_at": "zone-boundary point k = (0, 0, 0.5)", "conduction_bottom_at": "zone-boundary point k = (0.5, 0, 0)", "least_direct_gap_eV": 3.86, "least_direct_gap_at": "zone-boundary point k = (0.5, 0, 0)", "band_gap_with_spin_orbit_eV": 3.85}, "structure": {"cell": {"a": 6.045, "b": 6.302, "c": 13.579, "alpha": 78.02, "beta": 89.06, "gamma": 63.78}, "sites": [["N", "2i", 0.2523, 0.2033, 0.0468], ["H", "2i", 0.0009, 0.6438, 0.1961], ["H", "2i", 0.0278, 1.0112, 0.3512], ["H", "2i", 0.0828, 0.1955, 0.5892], ["H", "2i", 0.1677, 0.8177, 0.4694], ["H", "2i", 0.1718, 0.2765, 0.3972], ["H", "2i", 0.2873, 0.9213, 0.849], ["H", "2i", 0.3012, 0.5388, 0.1565], ["H", "2i", 0.2672, 0.5247, 0.7171], ["H", "2i", 0.3633, 0.5103, 0.9453], ["H", "2i", 0.2994, 0.4509, 0.5973], ["H", "2i", 0.4445, 0.2209, 0.4658], ["H", "2i", 0.4829, 0.8456, 0.1065], ["H", "2i", 0.407, 0.2178, 0.7081], ["H", "2i", 0.4595, 0.1556, 0.3452], ["Si", "2i", 0.3023, 0.5977, 0.3292], ["C", "2i", 0.0194, 0.3809, 0.0308], ["C", "2i", 0.0845, 0.8278, 0.3967], ["C", "2i", 0.1069, 0.9242, 0.1387], ["C", "2i", 0.1336, 0.8873, 0.8764], ["C", "2i", 0.1669, 0.6726, 0.1947], ["C", "2i", 0.1781, 0.6583, 0.9304], ["C", "2i", 0.2919, -0.0154, 0.0986], ["C", "2i", 0.3483, 0.2846, 0.3902], ["C", "2i", 0.3899, 0.3977, 0.6735]], "relaxed_in": "r²SCAN+rVV10", "starting_structure": "a measured one from the Crystallography Open Database"}, "ground_state": {"method": "r²SCAN+rVV10", "program": "dft", "energy_above_hull_meV_per_atom": 158, "band_gap_eV": 3.18, "magnetic_order": "none"}, "notes_on_the_results": {"notes": ["Spin–orbit coupling doesn't change the gap in r²SCAN on this structure, and so is taken not to change HSE06's.", "The remaining notes are on the crystal's structure and ground state.", "Its volume ends 11% smaller than in the measured structure from which it began. The calculation leaves out thermal and zero-point expansion."]}, "run_times": {"this_property": ["HSE06 single point with band energies (50 atoms, 12 k-points, bands at 6 k-points): 13 s on 16 vCPUs (AMD EPYC).", "r²SCAN single point, 2 runs (50 atoms): 7 s (24 k-points) and 15 s (96 k-points) on 16 vCPUs (Intel Xeon).", "r²SCAN single point with band energies, 2 runs (50 atoms, 24 k-points): 13 s (bands at 107 k-points) and 13 s (bands at 39 k-points) on 16 vCPUs (Intel Xeon).", "r²SCAN+SOC single point with band energies (50 atoms, 24 k-points, with a search for the band edges over many further k-points): 29 s on 16 vCPUs (Intel Xeon).", "Together these used 24 vCPU-minutes.", "Of these, the runs added for a study of the band edges with spin–orbit coupling (methods run: r²SCAN, r²SCAN+SOC) used 21 vCPU-minutes.", "A calculation may also rest on runs that weren't added for it."]}}